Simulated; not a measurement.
{"formula": "Hf3Rh2Zn3", "space_group": "P-62m", "property": "electric field gradients and quadrupole couplings", "method": {"name": "r²SCAN", "program": "dft", "known_error": "In our tests on 74 crystals, 83 quadrupole couplings of various elements lay typically 10% from the measured ones, and within 25% four times in five, though small ones can be far off."}, "notes": ["The gradients are for atoms at rest. Vzz is the tensor's principal value of largest size. A coupling is the size of eQVzz/h, for the isotope's tabulated quadrupole moment Q (Stone, IAEA, INDC(NDS)-0833, 2021).", "Spin–orbit coupling is left out, which can move the gradients at and beside Hf. In our tests it moved some heavy elements' by next to nothing, and Bi's in Bi₂Se₃ by over half."], "caution": "Some of these results are doubtful; see the notes after them.", "values": {"sites": {"Hf": {"Vzz_1e21_V_per_m2": 22.6, "asymmetry": 0.38, "isotope": "177Hf", "quadrupole_coupling_size_MHz": 1839, "highest_NQR_line_MHz": 388}, "Rh": {"Vzz_1e21_V_per_m2": 9.73, "asymmetry": 0.0}, "Zn": {"Vzz_1e21_V_per_m2": -4.22, "asymmetry": 0.7, "Vzz_axis": "at right angles to c", "isotope": "67Zn", "quadrupole_coupling_size_MHz": 12.4, "highest_NQR_line_MHz": 3.46}}}, "structure": {"cell": {"a": 6.993, "c": 3.303}, "sites": [["Hf", "3f", 0.4156, 0, 0], ["Rh", "2d", "1/3", "2/3", 0.5], ["Zn", "3g", 0.7765, 0, 0.5]], "relaxed_in": "r²SCAN", "starting_structure": "a calculated one from the Alexandria database"}, "ground_state": {"method": "r²SCAN", "program": "dft", "energy_above_hull_meV_per_atom": 85, "magnetic_order": "none"}, "notes_on_the_results": {"notes": ["At Hf and Rh, a coarser mesh of k-points may change the gradient by up to a quarter, or by 0.04 × 10²¹ V/m² where it is small."]}, "run_times": {"this_property": ["r²SCAN single point with electric field gradients (8 atoms, 3,600 k-points): 39 s on 16 vCPUs (Intel Xeon).", "r²SCAN single point with electric field gradients (8 atoms, 1,539 k-points): 77 s on 4 vCPUs (Intel Xeon).", "Together these used 16 vCPU-minutes."]}}